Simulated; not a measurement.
{"formula": "Y2RhSb", "space_group": "Amm2", "property": "orbital make-up of the electronic states", "method": {"name": "r²SCAN, with Löwdin's projections of the states", "program": "our DFT code", "known_error": "In our tests on 61 crystals, our DFT code and VASP agreed within 0.05 eV on a centre and 1 point on a share nine times in ten, but another choice of orbitals often changes a share by 10 to 60% of itself, and typically moves a centre by 0.1 eV, or by 0.3 for an early metal's d and 0.7 for a metal's p."}, "notes": ["Our DFT code projects the states on free atoms' orbitals, made orthogonal by Löwdin's method, and our own script averages over energy, so counts and shares are approximate.", "A shell's centre is the mean energy of the middle 80% of its filled states, over all its element's atoms, and its marks are the means around their 10% and 90% points. Its count includes its share of the bonds, so a formally empty shell has one too.", "Energies are from the Fermi level, and states are counted down to −12 eV, or −17 for Y 4d, Sb 5s and Sb 5p. A shell may have gaps between its marks, so its centre is a mean and needn't be a level. Weight in a distant band can pull a mark far out, and the centre too.", "Densities of states are of both spins, and are converged to about 5%, except beside narrow peaks and in dips. Those at the Fermi level are averaged over about 0.1 eV, so beside a steep edge they take in its tail.", "The rest of the states lies in shells that aren't named, such as most elements' outer s, or in no orbital, as between the atoms. Most metals' empty p shells aren't projected on, so their neighbours' counts and shares take in part of that weight.", "The d shell of Y is wide enough to take in part of the neighbours' states, so its weight in the filled states and at the Fermi level can be too high.", "These states are calculated without spin–orbit coupling, which would split Sb 5p."], "structure": {"cell": {"a": 4.328, "b": 4.045, "c": 11.11}, "sites": [["Y", "2a", 0, 0, 0], ["Y", "2b", 0.5, 0, 0.2903], ["Rh", "2a", 0, 0, 0.7438], ["Sb", "2b", 0.5, 0, 0.575]], "relaxed_in": "r²SCAN", "starting_structure": "a calculated one from the Alexandria database"}, "values": {"filled_shells": {"Y 4d": {"electrons_per_atom": 2.0, "centre_eV": -1.98, "lower_mark_eV": -5.6, "upper_mark_eV": -0.3}, "Rh 4d": {"electrons_per_atom": 8.5, "centre_eV": -1.87, "lower_mark_eV": -3.0, "upper_mark_eV": -0.9}, "Sb 5s": {"electrons_per_atom": 1.5, "centre_eV": -9.75, "lower_mark_eV": -10.2, "upper_mark_eV": -7.6}, "Sb 5p": {"electrons_per_atom": 3.8, "centre_eV": -2.97, "lower_mark_eV": -4.4, "upper_mark_eV": -0.7}}, "states_at_the_fermi_level_per_eV_per_atom": 0.3, "mean_states_per_eV_per_atom_in_ranges_from_the_fermi_level": {"−1.5 to 0 eV": 0.95, "−0.3 to 0 eV": 0.72, "0 to 0.3 eV": 0.18, "0 to 1.5 eV": 0.54}, "shares_at_the_fermi_level_percent": {"Y 4d": 40, "Rh 4d": 21, "Sb 5p": 17, "Sb 5s": 1, "the rest": 21}, "states_at_the_fermi_level_per_eV_per_atom_of_its_element": {"Y 4d": 0.24, "Rh 4d": 0.25, "Sb 5s": 0.01, "Sb 5p": 0.21}}, "ground_state": {"method": "r²SCAN", "program": "our DFT code", "energy_above_hull_meV_per_atom": 108, "magnetic_order": "none"}, "notes_on_the_results": {"notes": ["Within 1.5 eV of the Fermi level the density of states, per eV and atom and averaged over about 0.1 eV, is highest (1.35) at −1.45 eV. It stays above half of that from −2.53 to −0.78 eV, which reaches beyond those 1.5 eV. Within 1.5 eV of the Fermi level it is lowest (0.17) at +0.15 eV."]}, "run_times": {"this_property": ["Our DFT code, r²SCAN single point with density of states (4 atoms, 648 k-points, 4,335-point k-mesh for the density of states): 40 s on 16 vCPUs (Intel Xeon)."]}}